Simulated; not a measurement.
{"material": "amorphous SiO₂/largely crystalline HfO₂ with an oxide layer of 50% Ba and 50% Y, at 3.6×10¹⁴ cations/cm²", "family": "thinner and thicker dipole layers between amorphous silica and largely crystalline hafnia", "design": {"dopant": "Y", "codopant": "Ba", "share": 50, "cations": 4}, "added_cations_1e14_per_cm2": {"Ba": 1.81, "Y": 1.81}, "method": "Learned potentials made this structure. NEP89 quenched the two films, and PET-MAD relaxed them, and then, with every mass set to 25 u, melted the middle of the stack at 5000 K, held it at 3200 K for 4.5 ps, cooled it to 1400 K in 9 ps and then to 100 K, and relaxed it. r²SCAN at 500 eV (PAW, Γ point, dipole correction) then relaxed it for up to 12 steps, towards 0.12 eV/Å. Atoms tagged 0 stayed where the potentials put them, and those tagged 2 moved as one body. The undoped stacks' and crystalline oxides' values were calculated beforehand in the DFT code, with the same PAW files. A threshold shift is the vacuum step of a blank, which is the same stack with a layer of HfO₂, less this stack's. The blank's layer has as many cations as this one. What HSE06 adds to the blank is taken from a blank with eight. No cell was tested for whether bonds still join the silica to the hafnia.", "check_against_measurements": "At this dose the method failed its check. With La, Al and Y, mean shifts from the blank were 0.165 V off, where predicting no shift gives 0.166, though the three came out in the measured order. From the stack with no layer, which wasn't the check's zero, they were 0.05 V off. The measured values were interpolated or scaled from other doses, and the other elements and quantities are unchecked at this one. No measured shift was compared for Ba. Measured with Y alone, in other stacks: −0.14 V for 0.1 nm of its oxide, and −0.22 V for 0.7 nm (Zheng et al., IEEE Transactions on Electron Devices, 2022).", "limits": "There is no silicon channel, gate metal or fixed charge, and the layer was put at the interface by hand. The potentials have no explicit long-range electrostatics. PET-MAD's energies favour large dipoles more than r²SCAN's do, so it probably exaggerates differences between layers. The slab's free faces can set its gap. The melt's height is fixed by an assumed volume for each oxide, which the added thickness mostly repeats.", "note": "This is one small glass. Its step scatters from glass to glass by 0.6 to 1.2 V, depending on the layer, so only the mean of many is a prediction. A state's shares are as the DFT code divides it among the atoms, and another division would give other shares.", "zero_of_the_shifts": "The blank only adds HfO₂ to HfO₂, which should shift nothing, yet its vacuum step lies 0.21 ± 0.05 V from that of the stack with no layer, for an unknown cause. So the zero of these shifts is unsure by about that much, and those from the blank were mostly more negative than the measured ones.", "threshold_shift_of_all_cells_V": {"mean": -0.535, "standard_error": 0.074, "cells": 128, "mean_from_the_stack_with_no_layer": -0.322}, "r2SCAN": {"vacuum_step_hafnia_less_silica_eV": -1.517, "slab_gap_eV": 3.071, "highest_filled_state_shares": {"O": 0.95, "Si": 0.01, "Hf": 0.03, "Ba": 0.02, "Y": 0.0}, "lowest_empty_state_shares": {"O": 0.45, "Si": 0.0, "Hf": 0.55, "Ba": 0.0, "Y": 0.0}, "threshold_shift_V": -0.473, "largest_force_left_eV_per_angstrom": 0.097, "dopants": {"Ba": {"effective_coordination_number": 6.05, "oxygen_bond_angstrom": 2.783, "share_of_its_oxygens_on_Si": 0.5, "share_of_its_oxygens_on_Hf": 0.93}, "Y": {"effective_coordination_number": 5.14, "oxygen_bond_angstrom": 2.255, "share_of_its_oxygens_on_Si": 1.0, "share_of_its_oxygens_on_Hf": 0.33}}, "Si_O_Si_bridges": 39, "oxygens_on_one_Si": 18, "O_O_bonds": 0}, "structure_from_the_learned_potentials": {"cell_angstrom": [10.5, 10.5, 28.0], "elements": "O O O Si O O O Si Si Si O O O O Si O O O O O O O O O O Si Si O O O Si Si O Si O O Si O O O Si Si Si O Si O O Si O O O O O O O O Si O Si O O Si Si O Si O Si Si O Si O O O Hf O O Hf O O Hf O O O Hf O O Hf Hf Hf O O Hf Hf O O O Hf Hf O O O O O O O Hf O Hf Hf Hf O O O O O O O Hf O O Hf O O Hf O Hf O O O Hf Hf O Hf O O O O O O O O Hf Hf O Ba O Ba Y O O O Y O", "tags": "100111011010110110000010100110101110001000001010011100100010110000110111221221111112122221112211212222122111121212221111221121111111212112222121111111111", "positions_angstrom": [[4.723, 10.171, 10.957], [8.244, 7.063, 5.105], [1.873, 1.411, 6.925], [2.547, 5.087, 11.069], [1.22, 4.856, 11.891], [2.425, 6.412, 10.12], [1.326, 9.439, 7.194], [6.981, 6.647, 10.512], [9.995, 2.718, 9.576], [7.905, 9.722, 8.401], [8.578, 3.693, 12.963], [9.821, 8.393, 6.384], [8.391, 7.219, 11.06], [0.184, 2.183, 12.713], [4.308, 3.884, 6.314], [8.401, 0.879, 12.828], [5.284, 3.518, 10.461], [9.495, 9.501, 8.73], [7.973, 9.884, 5.19], [5.726, 4.216, 5.59], [7.394, 2.097, 5.458], [3.8, 10.243, 7.419], [0.687, 0.008, 11.433], [7.485, 3.846, 7.507], [7.291, 5.857, 9.132], [7.238, 3.66, 5.894], [0.405, 1.994, 6.674], [0.92, 2.356, 10.229], [6.458, 5.575, 11.577], [1.698, 5.361, 7.661], [5.041, 8.937, 15.904], [2.68, 9.256, 8.041], [2.806, 3.956, 9.957], [1.596, 9.099, 11.119], [8.934, 2.163, 10.689], [7.784, 0.582, 7.52], [1.443, 4.853, 6.13], [3.001, 4.612, 5.62], [5.754, 3.826, 13.272], [8.394, 4.509, 5.116], [8.338, 4.94, 8.365], [3.43, 1.327, 7.314], [1.965, 6.646, 8.6], [0.536, 7.417, 8.657], [6.007, 9.304, 10.811], [4.382, 4.26, 7.918], [9.456, 4.286, 9.4], [0.031, 8.687, 7.786], [7.431, 8.528, 7.362], [2.222, 9.438, 9.628], [2.766, 1.603, 12.077], [6.268, 7.978, 16.381], [0.649, 3.451, 6.037], [0.347, 5.81, 5.327], [7.222, 9.905, 9.818], [4.195, 2.248, 6.227], [9.213, 5.822, 5.642], [9.158, 5.789, 7.269], [5.344, 4.434, 11.849], [9.852, 1.128, 5.794], [5.171, 9.153, 14.311], [1.238, 1.579, 11.63], [8.248, 0.815, 5.966], [3.086, 7.684, 7.981], [8.273, 8.459, 5.947], [10.147, 2.132, 8.069], [8.92, 7.309, 14.576], [4.139, 3.392, 9.296], [3.798, 1.894, 8.786], [9.082, 2.265, 12.362], [0.382, 8.047, 11.347], [3.855, 5.104, 12.04], [9.18, 1.066, 20.619], [5.257, 9.903, 21.32], [7.75, 0.451, 15.647], [3.983, 2.76, 22.517], [5.456, 6.224, 21.007], [8.281, 9.022, 18.051], [9.63, 7.853, 20.053], [1.858, 4.557, 18.771], [2.061, 6.439, 19.489], [5.744, 4.114, 15.99], [3.247, 4.602, 17.461], [2.876, 7.786, 22.263], [7.222, 5.134, 18.067], [1.088, 4.436, 20.824], [5.35, 2.69, 20.977], [7.81, 1.024, 22.155], [0.419, 6.433, 20.807], [5.857, 7.778, 10.245], [7.733, 6.218, 14.315], [8.865, 0.384, 17.192], [2.636, 4.439, 22.126], [3.437, 9.741, 22.712], [9.035, 3.892, 20.31], [7.239, 7.01, 19.983], [0.018, 2.635, 21.084], [3.155, 7.951, 18.478], [6.056, 8.172, 21.809], [6.905, 6.011, 22.504], [3.842, 4.344, 20.481], [6.371, 4.409, 20.6], [3.123, 1.709, 17.291], [8.77, 9.545, 22.117], [1.182, 8.381, 21.354], [9.993, 7.657, 17.946], [0.936, 2.662, 18.922], [6.945, 10.38, 13.945], [8.793, 4.019, 18.014], [8.031, 7.645, 21.678], [8.692, 3.96, 16.03], [9.179, 2.694, 22.636], [0.019, 9.994, 18.637], [1.505, 2.769, 22.689], [1.607, 6.195, 22.568], [1.16, 0.778, 21.148], [5.44, 9.401, 19.153], [6.555, 7.963, 18.324], [2.653, 8.967, 12.318], [5.273, 2.636, 18.76], [10.268, 9.874, 20.555], [3.91, 7.814, 20.605], [0.215, 0.697, 16.429], [4.554, 0.738, 18.286], [6.194, 0.081, 22.895], [7.324, 4.332, 14.631], [5.206, 10.404, 16.651], [5.506, 1.124, 13.527], [3.711, 8.211, 16.515], [5.305, 4.5, 17.858], [1.442, 0.923, 17.927], [2.849, 0.314, 14.512], [7.942, 4.337, 22.002], [1.341, 7.939, 17.514], [6.473, 0.962, 20.59], [10.396, 5.518, 18.406], [4.946, 6.54, 18.653], [6.704, 2.776, 22.485], [9.335, 6.07, 22.014], [3.86, 0.964, 20.641], [4.061, 6.052, 22.526], [3.897, 0.05, 12.891], [2.736, 1.16, 22.288], [8.507, 2.053, 18.084], [1.516, 8.782, 14.837], [2.841, 9.987, 18.61], [3.625, 2.807, 14.751], [9.868, 5.787, 12.035], [10.255, 6.726, 13.864], [6.866, 9.26, 12.177], [8.683, 8.79, 13.928], [9.071, 9.306, 11.692], [9.318, 7.44, 16.153]]}, "structure_after_r2SCAN": {"cell_angstrom": [10.5, 10.5, 28.0], "elements": "O O O Si O O O Si Si Si O O O O Si O O O O O O O O O O Si Si O O O Si Si O Si O O Si O O O Si Si Si O Si O O Si O O O O O O O O Si O Si O O Si Si O Si O Si Si O Si O O O Hf O O Hf O O Hf O O O Hf O O Hf Hf Hf O O Hf Hf O O O Hf Hf O O O O O O O Hf O Hf Hf Hf O O O O O O O Hf O O Hf O O Hf O Hf O O O Hf Hf O Hf O O O O O O O O Hf Hf O Ba O Ba Y O O O Y O", "tags": "100111011010110110000010100110101110001000001010011100100010110000110111221221111112122221112211212222122111121212221111221121111111212112222121111111111", "positions_angstrom": [[4.658, 10.177, 10.892], [8.244, 7.063, 5.105], [1.873, 1.411, 6.925], [2.554, 5.091, 11.066], [1.249, 4.868, 11.928], [2.394, 6.42, 10.128], [1.326, 9.439, 7.194], [6.957, 6.678, 10.457], [9.975, 2.738, 9.558], [7.905, 9.722, 8.401], [8.515, 3.726, 12.921], [9.821, 8.393, 6.384], [8.358, 7.29, 10.975], [0.114, 2.191, 12.696], [4.308, 3.884, 6.314], [8.319, 0.92, 12.767], [5.291, 3.531, 10.435], [9.495, 9.501, 8.73], [7.973, 9.884, 5.19], [5.726, 4.216, 5.59], [7.394, 2.097, 5.458], [3.8, 10.243, 7.419], [0.642, 0.041, 11.398], [7.485, 3.846, 7.507], [7.272, 5.864, 9.097], [7.238, 3.66, 5.894], [0.405, 1.994, 6.674], [0.893, 2.409, 10.229], [6.461, 5.608, 11.537], [1.698, 5.361, 7.661], [4.857, 9.057, 15.794], [2.68, 9.256, 8.041], [2.807, 3.964, 9.954], [1.547, 9.135, 11.094], [8.901, 2.172, 10.649], [7.784, 0.582, 7.52], [1.443, 4.853, 6.13], [3.001, 4.612, 5.62], [5.735, 3.842, 13.219], [8.394, 4.509, 5.116], [8.338, 4.94, 8.365], [3.43, 1.327, 7.314], [1.965, 6.646, 8.6], [0.536, 7.417, 8.657], [5.944, 9.311, 10.764], [4.382, 4.26, 7.918], [9.46, 4.314, 9.403], [0.031, 8.687, 7.786], [7.431, 8.528, 7.362], [2.194, 9.454, 9.618], [2.713, 1.654, 12.044], [6.081, 8.105, 16.285], [0.649, 3.451, 6.037], [0.347, 5.81, 5.327], [7.201, 9.911, 9.807], [4.195, 2.248, 6.227], [9.213, 5.822, 5.642], [9.158, 5.789, 7.269], [5.356, 4.464, 11.802], [9.852, 1.128, 5.794], [5.038, 9.227, 14.202], [1.184, 1.614, 11.617], [8.248, 0.815, 5.966], [3.086, 7.684, 7.981], [8.273, 8.459, 5.947], [10.147, 2.132, 8.069], [8.805, 7.378, 14.483], [4.135, 3.392, 9.288], [3.798, 1.894, 8.786], [9.018, 2.308, 12.323], [0.328, 8.084, 11.318], [3.878, 5.151, 12.002], [8.952, 1.224, 20.497], [5.028, 10.06, 21.198], [7.61, 0.538, 15.569], [3.754, 2.918, 22.395], [5.227, 6.381, 20.885], [8.089, 9.188, 17.965], [9.406, 8.026, 19.949], [1.799, 4.693, 18.722], [1.891, 6.585, 19.396], [5.668, 4.2, 15.899], [3.121, 4.776, 17.352], [2.647, 7.943, 22.142], [7.083, 5.285, 17.973], [0.86, 4.594, 20.702], [5.121, 2.848, 20.855], [7.581, 1.181, 22.033], [0.19, 6.59, 20.685], [5.813, 7.79, 10.183], [7.585, 6.332, 14.247], [8.716, 0.546, 17.116], [2.407, 4.596, 22.005], [3.208, 9.898, 22.59], [8.812, 4.045, 20.197], [7.022, 7.163, 19.871], [-0.211, 2.792, 20.962], [2.968, 8.097, 18.364], [5.827, 8.329, 21.687], [6.676, 6.168, 22.382], [3.614, 4.501, 20.36], [6.142, 4.566, 20.478], [2.938, 1.874, 17.162], [8.541, 9.702, 21.996], [0.953, 8.538, 21.232], [9.808, 7.79, 17.852], [0.748, 2.844, 18.805], [6.854, 10.441, 13.862], [8.668, 4.197, 17.935], [7.802, 7.802, 21.557], [8.64, 4.145, 15.954], [8.95, 2.851, 22.515], [-0.168, 10.174, 18.522], [1.276, 2.926, 22.567], [1.378, 6.352, 22.446], [0.931, 0.935, 21.027], [5.227, 9.551, 19.036], [6.37, 8.136, 18.219], [2.584, 8.986, 12.302], [5.071, 2.791, 18.642], [10.039, 10.031, 20.434], [3.681, 7.971, 20.484], [0.053, 0.868, 16.313], [4.358, 0.885, 18.149], [5.965, 0.238, 22.773], [7.272, 4.431, 14.548], [5.016, 10.536, 16.526], [5.428, 1.179, 13.43], [3.524, 8.348, 16.407], [5.182, 4.643, 17.731], [1.262, 1.098, 17.815], [2.766, 0.382, 14.442], [7.714, 4.494, 21.88], [1.15, 8.097, 17.429], [6.244, 1.119, 20.468], [10.2, 5.728, 18.395], [4.768, 6.688, 18.556], [6.475, 2.933, 22.363], [9.106, 6.227, 21.893], [3.631, 1.121, 20.519], [3.832, 6.209, 22.404], [3.826, 0.075, 12.839], [2.507, 1.317, 22.166], [8.333, 2.226, 17.968], [1.297, 8.945, 14.77], [2.656, 10.148, 18.476], [3.558, 2.903, 14.638], [9.958, 5.956, 11.902], [10.143, 6.753, 13.819], [6.793, 9.27, 12.134], [8.647, 8.864, 13.824], [8.986, 9.382, 11.605], [9.148, 7.564, 16.065]]}, "run_times": ["melt and quench of 2 cells with the learned potential PET-MAD, 64 runs (153 atoms): 1,870 to 5,090 s each on 4 vCPUs (AMD EPYC, Intel Xeon).", "r²SCAN relaxation, 128 runs (153 atoms): 103 to 1,250 s each on 16 vCPUs (AMD EPYC, Intel Xeon).", "HSE06 single point, 4 runs (153 atoms): 381 to 768 s each on 16 vCPUs (AMD EPYC, Intel Xeon)."]}